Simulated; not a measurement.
{"formula": "MgFeF4", "space_group": "Cmmm", "property": "surface energy and band edges", "of": {"face": "(1 0 0)", "termination": "F, with MgFeF2 at 1.27 Å beneath it as cut"}, "method": {"name": "r²SCAN+U (U = 2.5 eV on Fe) on a slab", "program": "dft", "known_error": "Magnets with a gap are untested, and on ten faces of other crystals ionisation energies were on average 0.8 eV too low in r²SCAN and 0.4 eV off in HSE06, and up to 1.7 and 1.1 too low. No slab in those tests had a U."}, "notes": ["The slab was started in the crystal's magnetic order, and no other was tried at the face.", "The band edges are the crystal's own, and leave out the face's states in the gap.", "The moments are sizes, for each element's outermost atoms, however deep those lie. Each is within a sphere whose radius is about 0.4 of its atom's shortest bond, so a change in that bond at the face changes the value by that alone.", "The cut breaks 9.5 Fe–F (2.03 Å) bonds per nm², for the two new faces together.", "The slab is bare and stoichiometric. A learned potential (PET-OMat) chose its cut and starting positions, from which r²SCAN+U relaxed it, with its middle held. A reconstruction may have been missed.", "The remaining notes are on the crystal's structure and ground state.", "In our tests on five chlorides and bromides, the gap in r²SCAN with a U was up to 1.5 eV too narrow. We have tested no fluoride, whose gap may be several eV too narrow.", "r²SCAN+U can choose the wrong magnetic order, or give one to a crystal that really has none."], "caution": "Some of these results are doubtful; see the notes after them.", "structure": {"cell": {"a": 6.608, "b": 6.663, "c": 3.155}, "sites": [["Mg", "2a", 0, 0, 0], ["Fe", "2c", 0.5, 0, 0.5], ["F", "4h", 0.1928, 0, 0.5], ["F", "4i", 0, 0.2935, 0]], "relaxed_in": "r²SCAN+U (U = 2.5 eV on Fe)", "starting_structure": "a calculated one from the Open Quantum Materials Database", "slab": {"atoms": 72, "thickness_A": 19.8, "surface_cell": {"a": 3.15, "b": 13.33, "gamma": 90.0}}}, "values": {"surface_energy_J_per_m2": 0.68, "ionisation_energy_eV": 5.69, "electron_affinity_eV": 2.43, "gap_at_face_eV": 2.26, "empty_surface_states_below_conduction_bottom_eV": 1.01, "tensile_surface_stress_averaged_over_directions_N_per_m": 0.8, "outer_atoms_move_out_from_slab_middle_A": {"F": -0.02}, "moment_within_spheres_of_topmost_atoms_μB": {"Fe": 3.42}, "their_moment_within_spheres_in_the_crystal_μB": {"Fe": 3.48}}, "ground_state": {"method": "r²SCAN+U", "program": "dft", "energy_above_hull_meV_per_atom": 13, "magnetic_order": "antiferromagnetic", "kind_of_order_is_decided_in_this_method": false}, "notes_on_the_results": {"notes": ["Those differ slightly, which adds to the error of any difference between the runs, and can by itself fail a check.", "A calculation of the band edges in HSE06 failed.", "In the slab's middle, the orbitals that have a U started from the crystal's own filling. Near its faces they went on from a thinner slab's, which had started from that too. The free atoms were slightly shaken. Some or all of the outer Fe ions ended in another filling than the crystal's. The outer ions' other fillings weren't searched, and one may lie lower.", "The remaining notes are on the crystal's structure and ground state.", "The magnetic order is undecided, since the lowest states are too close to rank with confidence.", "The gap depends on the order: in r²SCAN+U and on the same k-points, another state, with a net moment of 4.0 μB per formula unit, has a gap that is 0.19 eV narrower."]}, "run_times": {"this_property": ["The learned potential PET-OMat, first guess at the structure, which DFT may not use (12 atoms): 7 s on 4 vCPUs (Intel Xeon).", "The learned potential PET-OMat, screening and relaxations of candidate slabs, 3 runs (at most 96 atoms): from 60 s (1 face) to 3.7 min (13 faces) on 16 vCPUs (Intel Xeon), summing to 6.5 min.", "r²SCAN+U relaxation in a fixed cell, 6 runs (spin-polarised): from 27 s (12 atoms, 112 k-points, 5 steps) to 7.5 min (48 atoms, 12 k-points, cell with vacuum, 11 steps) on 16 vCPUs, summing to 20 min.", "r²SCAN+U single point, 3 runs (12 atoms, spin-polarised): from 7 s (105 k-points) to 8 s (112 k-points) on 4 vCPUs (AMD EPYC), summing to 22 s.", "r²SCAN+U single point, 6 runs (spin-polarised, cell with vacuum): from 19 s (48 atoms, 4 k-points) to 83 s (72 atoms, 14 k-points) on 16 vCPUs (AMD EPYC), summing to 5.0 min.", "r²SCAN+U single point with band energies, 2 runs (72 atoms, 14 k-points, bands at 29 k-points, spin-polarised, cell with vacuum): 3.6 to 4.2 min each on 16 vCPUs.", "r²SCAN+U single point with band energies, 2 runs (12 atoms, bands at 1 k-point, spin-polarised): 4 s (32 k-points) and 6 s (70 k-points) on 4 vCPUs (AMD EPYC).", "HSE06 single point with band energies (12 atoms, 32 k-points, bands at 2 k-points, spin-polarised): 18 s on 16 vCPUs (AMD EPYC).", "HSE06 single point, with its SCF unconverged, 6 runs (spin-polarised, cell with vacuum): from 61 s (24 atoms, 12 k-points) to 12 min (48 atoms, 4 k-points) on 16 vCPUs (AMD EPYC), summing to 37 min.", "r²SCAN+U single point, 3 runs (35 k-points, spin-polarised, cell with vacuum): from 68 s (24 atoms) to 3.3 min (36 atoms) on 16 vCPUs (AMD EPYC), summing to 7.7 min.", "r²SCAN+U single point (24 atoms, 12 k-points, spin-polarised, cell with vacuum): 73 s on 4 vCPUs (Intel Xeon).", "r²SCAN+U relaxation in a fixed cell, 2 runs (24 k-points, spin-polarised, cell with vacuum): 6.5 min (24 atoms, 8 steps) and 7.1 min (36 atoms, 5 steps) on 16 vCPUs (AMD EPYC).", "r²SCAN+U relaxation in a fixed cell (48 atoms, 12 k-points, spin-polarised, cell with vacuum, 11 steps): 40 min on 32 vCPUs (AMD EPYC).", "r²SCAN+U single point with band energies (36 atoms, 35 k-points, bands at 53 k-points, spin-polarised, cell with vacuum): 4.5 min on 16 vCPUs (AMD EPYC).", "r²SCAN+U relaxation in a fixed cell, with its SCF unconverged (48 atoms, 12 k-points, spin-polarised, cell with vacuum, 3 steps): 15 min on 16 vCPUs (AMD EPYC).", "Together these used 53 vCPU-hours.", "These runs were for 3 cuts of its faces together."]}}